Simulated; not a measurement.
{"formula": "LaAg2SbSe4", "space_group": "Imma", "property": "spin–orbit splittings at the band edges", "method": {"name": "r²SCAN with spin–orbit coupling", "program": "dft", "known_error": "In our tests on 11 semiconductors with no atom heavier than tellurium, r²SCAN's split-off energies were typically 5% under the measured ones (in Carrier and Wei, arXiv:cond-mat/0403409), while its gaps are usually too narrow, and its spin splittings have had only one test against measurement (Sakano et al., arXiv:1205.3005)."}, "notes": ["The bands, and so the gap, were made self-consistent with spin–orbit coupling, with no atom moved.", "The crystal has an inversion, which with time reversal keeps every level twofold, so no band's spins are split.", "Coordinates of k are in the reciprocal axes of the conventional cell.", "The remaining notes are on the crystal's structure and ground state.", "r²SCAN+rVV10 puts Cu's and Ag's filled d levels too high, so such a compound's gap is typically 0.6 to 1.1 eV too narrow, and can close."], "structure": {"cell": {"a": 8.038, "b": 8.46, "c": 11.693}, "sites": [["Ag", "4a", 0, 0, 0], ["Ag", "4c", 0.25, 0.25, 0.25], ["La", "4b", 0, 0, 0.5], ["Sb", "4d", 0.25, 0.25, 0.75], ["Se", "8h", 0, 0.001, 0.7564], ["Se", "8i", 0.2398, 0.25, 0.9978]], "relaxed_in": "r²SCAN+rVV10", "starting_structure": "a calculated one from the Alexandria database"}, "values": {"r²SCAN_gap_without_the_coupling_eV": 0.37, "r²SCAN_gap_with_the_coupling_eV": 0.35, "valence_top_at": "zone-boundary point k = (0, 0, 1)", "conduction_bottom_at": "near k = (0.44, 0, 0.44)", "valence_spin_splitting_meV": 0, "valence_spin_splitting_coefficient_α_eV_Å": 0, "conduction_spin_splitting_meV": 0, "conduction_spin_splitting_coefficient_α_eV_Å": 0}, "ground_state": {"method": "r²SCAN+rVV10", "program": "dft", "energy_above_hull_meV_per_atom": 75, "magnetic_order": "none"}, "notes_on_the_results": {"notes": ["Without the coupling, neither edge is a threefold level that lies clear of the other bands, so no split-off energy is given."]}, "run_times": {"this_property": ["r²SCAN single point, 2 runs (16 atoms): 16 s (3×3×3 k-mesh) and 36 s (5×5×5 k-mesh) on 4 vCPUs (Intel Xeon).", "r²SCAN single point with band energies, 3 runs (16 atoms, 72 k-points): from 28 s (bands at 69 k-points) to 50 s (bands at 77 k-points) on 16 vCPUs (Intel Xeon), summing to 1.9 min.", "r²SCAN+SOC single point with band energies (16 atoms, 48 k-points, with a search for the band edges over many further k-points): 63 s on 16 vCPUs (Intel Xeon).", "Together these used 50 vCPU-minutes."]}}